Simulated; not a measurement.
{"subject": "Segregation of Zn to the coincidence interface of Cu(111) with N-terminated WC-type TaN(0001)", "series": ["Guests at the coincidence interface of Cu(111) with N-terminated WC-type TaN(0001), in which the guest changes", "Zn at the interfaces of Cu (fcc), in which the other material or the faces that meet changes"], "method": "Plane-wave PAW r²SCAN, at a cutoff of 510 eV, with no spin–orbit coupling, zero-point energy or entropy. The periodic cell has 147 sites and one guest for every 0.66 nm² of the interface, 8.8 Å from its images. Its size is fixed, and its second interface, whose atoms are held, is 14.0 Å away across the Cu. The learned potential PET-MAD proposed forms at the interface from 19 starts. r²SCAN relaxed 4 of those forms, mostly the likeliest to be lowest. The perfect crystal, in a cell of 108 sites, was searched likewise. The starts had the guest both on sites and in holes, and an atom that it replaces goes to the perfect crystal. A guest beside a vacancy wasn't tried, and a large one may lie lower there. Nor was it tried on the sites of the TaN or inside that, where it may lie lower. Relaxations ran to 0.015 eV/Å, looser than the program's default, on 6 k-points with a Gaussian smearing of 0.25 eV. Each energy is a single point on 35 k-points, at a smearing of 0.15 eV, with a search for lower electronic states, extrapolated to no smearing. In those the program solves a few k-points and interpolates to the rest, which isn't its default, and the search's trials take a coarser mesh. The other cells' meshes are about as dense. The other methods are such single points on r²SCAN's lowest structures, scaled to their own volume of Cu: PBEsol (480 eV, lengths × 0.9964) and RPBE (480 eV, lengths × 1.0269). Neighbours are an element's atoms up to 1.25 times as far as its nearest. A segregation energy is a form's energy less that of the guest's lowest form in the perfect crystal, so a negative one means that the interface binds it. Whether the guest would dissolve or precipitate isn't tested.", "known_errors": "In our tests on 6 cases at interfaces, twice the area moved the lowest segregation energy by 0.04 eV on average (8% of the mean size, and at most 0.11 eV), and the change in the work of separation by 0.07 eV on average (8% of the mean size, and at most 0.18 eV). Harder searches on other potentials found a form over 0.05 eV lower, in the bulk or at the interface, in none of 20 random cases, and on the faces in 4 of 20. None of those tests had a compound wire or SiO2. ", "lab_check": "Too few measurements could be compared to pass or fail our segregation energies at interfaces. Against the only one, a loosely measured enthalpy at Al's interface with Al₂O₃, r²SCAN bound the guest too weakly, by 57% of the measured size.", "clean_interface": {"method": "r²SCAN", "surface_cells_of_wire_and_partner": [4, 3], "angle_between_their_shortest_lattice_vectors_deg": 30.0, "wire_strain_percent": 0, "partner_principal_strains_percent": [-0.6, -0.6], "wire_thickness_A": 14.0, "partner_thickness_A": 9.9, "wire_atoms_in_a_full_layer": 12, "wire_atoms_added_at_the_interface": 0, "wires_outer_layers": [{"atoms": 12, "spacing_from_the_partners_first_layer_A": 1.65}], "pairs_across_the_interface": {"Cu-N": {"shortest_A": 1.88, "within_2.44_A": {"pairs_per_nm2": 31.6, "mean_A": 2.1}}, "Cu-Ta": {"shortest_A": 2.92, "within_3.62_A": {"pairs_per_nm2": 40.6, "mean_A": 3.34}}}, "work_of_parting_one_layer_within_the_wire_J_m2": 3.32, "found_by": "learned potentials' searches over translations and the number of the wire's atoms, with the lowest forms relaxed in r²SCAN. The orientation and termination were chosen, and the interface was kept sharp."}, "in_the_perfect_crystal": [{"form": "in place of Cu", "r²SCAN": {"site_without_the_guest": {"neighbours": "12 Cu at a mean 2.53 Å", "Voronoi_volume_A3": 11.4}, "guest_to_neighbours_A": {"Cu": [2.54, 2.54, 2.54, 2.54, 2.54, 2.54, 2.54, 2.54, 2.54, 2.54, 2.54, 2.54]}, "guest_Voronoi_volume_A3": 11.6, "largest_move_of_the_host_A": 0.02, "guest_Bader_charge_e": 0.24, "guest_Hirshfeld_moment_muB": 0.0}, "PBEsol": {"guest_Hirshfeld_moment_muB": 0.0}, "RPBE": {"guest_Hirshfeld_moment_muB": 0.0}}], "at_the_interface": [{"form": "in place of Cu, 0.8 Å from the plane", "such_places_per_nm2": 13.55, "r²SCAN": {"site_without_the_guest": {"neighbours": "2 N at a mean 2.13 Å, 9 Cu at a mean 2.54 Å and 3 Ta at a mean 3.39 Å", "Voronoi_volume_A3": 10.9}, "guest_to_neighbours_A": {"N": [2.15, 2.15], "Cu": [2.5, 2.53, 2.54, 2.54, 2.55, 2.56, 2.56, 2.58, 2.58]}, "guest_Voronoi_volume_A3": 11.0, "largest_move_of_the_host_A": 0.03, "guest_Bader_charge_e": 0.63, "guest_Hirshfeld_moment_muB": 0.0, "segregation_energy_eV": -0.05}, "PBEsol": {"guest_Hirshfeld_moment_muB": 0.0}, "RPBE": {"guest_Hirshfeld_moment_muB": 0.0}}, {"form": "in place of Cu, 1.0 Å from the plane (the tightest site)", "such_places_per_nm2": 4.52, "r²SCAN": {"site_without_the_guest": {"neighbours": "1 N at a mean 1.88 Å and 9 Cu at a mean 2.50 Å", "Voronoi_volume_A3": 10.5}, "guest_to_neighbours_A": {"N": [1.9], "Cu": [2.43, 2.43, 2.43, 2.5, 2.5, 2.5, 2.61, 2.61, 2.61]}, "guest_Voronoi_volume_A3": 10.7, "largest_move_of_the_host_A": 0.03, "guest_Bader_charge_e": 0.46, "guest_Hirshfeld_moment_muB": 0.0, "segregation_energy_eV": -0.02}}, {"form": "in place of Cu, 2.9 Å from the plane", "such_places_per_nm2": 13.55, "r²SCAN": {"site_without_the_guest": {"neighbours": "12 Cu at a mean 2.53 Å", "Voronoi_volume_A3": 11.4}, "guest_to_neighbours_A": {"Cu": [2.43, 2.52, 2.52, 2.53, 2.53, 2.53, 2.54, 2.56, 2.57, 2.57, 2.57, 2.61]}, "guest_Voronoi_volume_A3": 11.6, "largest_move_of_the_host_A": 0.02, "guest_Bader_charge_e": 0.25, "guest_Hirshfeld_moment_muB": 0.0, "segregation_energy_eV": 0.0}}, {"form": "in place of Cu, 2.8 Å from the plane (the roomiest site)", "such_places_per_nm2": 4.52, "r²SCAN": {"site_without_the_guest": {"neighbours": "12 Cu at a mean 2.54 Å", "Voronoi_volume_A3": 11.5}, "guest_to_neighbours_A": {"Cu": [2.53, 2.53, 2.53, 2.54, 2.54, 2.54, 2.56, 2.56, 2.56, 2.58, 2.58, 2.58]}, "guest_Voronoi_volume_A3": 11.7, "largest_move_of_the_host_A": 0.02, "guest_Bader_charge_e": 0.26, "guest_Hirshfeld_moment_muB": 0.0, "segregation_energy_eV": 0.01}}], "lowest_form": {"segregation_energy_eV": {"r²SCAN": -0.05, "PBEsol": -0.05, "RPBE": -0.06}, "agreement": "In RPBE the interface binds the guest. In r²SCAN and PBEsol the value is within 0.05 eV of zero. They span 0.01 eV, or 17% of the largest."}, "cohesion": {"method": "The cell is parted between its two materials by 13 Å of vacuum, with a dipole correction, and relaxed. The change in the work of separation is the guest's energy on the faces less that in its lowest form at the interface (Rice and Wang's measure), so a positive one strengthens it and a negative one embrittles it. This is ideal brittle parting, with no plasticity, and it matters only as far as the guest gathers there. r²SCAN relaxed 3 of the potential's forms on the faces. The two materials stay joined at the cell's second interface.", "lab_check": "This sort missed its lab check, of the sign of a guest's effect on adhesion. With the guest in the lowest form that counted on either face, r²SCAN (in some cases r²SCAN+rVV10) had the right sign in 12 of 13 cases where it lowers a measured adhesion, and in 6 of 11 where it raises one (3 of 11 before we found values on oxides' faces unsound, and stopped counting them). With the guest kept on the wire's face those were 9 of 13 and 9 of 11. Most of the measurements are loose, and a bare face can be far more reactive than a real one.", "doubts": ["Some of these results are doubtful; see the notes after them."], "with_the_guest_on_the_face_of_the_wire": {"form": "in place of Cu, 0.1 Å beyond the outermost plane of the face of Cu", "r²SCAN": {"site_without_the_guest": {"neighbours": "9 Cu at a mean 2.52 Å"}, "guest_to_neighbours_A": {"Cu": [2.54, 2.54, 2.54, 2.54, 2.54, 2.54, 2.63, 2.63, 2.63]}, "largest_move_of_the_host_A": 0.02, "guest_Bader_charge_e": 0.19, "guest_Hirshfeld_moment_muB": 0.0, "change_in_work_function_eV": 0.0, "segregation_energy_eV": -0.25}, "PBEsol": {"guest_Hirshfeld_moment_muB": 0.0}, "RPBE": {"guest_Hirshfeld_moment_muB": 0.0}, "change_in_work_of_separation_eV_per_guest": {"r²SCAN": -0.2, "PBEsol": -0.21, "RPBE": -0.13}, "at_this_coverage": {"r²SCAN": {"J_m2": -0.05, "percent_of_the_clean_work": -2.0}}, "agreement": "The methods agree on the sign. In r²SCAN, PBEsol and RPBE it lowers the work of separation of the interface. They span 0.08 eV, or 38% of the largest."}, "with_the_guest_on_the_face_of_the_other_material": {"form": "added, 1.3 Å beyond the outermost plane of the face of TaN", "r²SCAN": {"guest_to_neighbours_A": {"N": [2.0, 2.01, 2.01]}, "largest_move_of_the_host_A": 0.11, "guest_Bader_charge_e": 1.12, "guest_Hirshfeld_moment_muB": 0.12, "change_in_work_function_eV": -1.45, "segregation_energy_eV": 0.14}, "PBEsol": {"guest_Hirshfeld_moment_muB": 0.0}, "RPBE": {"guest_Hirshfeld_moment_muB": 0.0}, "change_in_work_of_separation_eV_per_guest": {"r²SCAN": 0.2, "PBEsol": 0.25, "RPBE": 0.48}, "at_this_coverage": {"r²SCAN": {"J_m2": 0.05, "percent_of_the_clean_work": 2.0}}, "agreement": "The methods agree on the sign. In r²SCAN, PBEsol and RPBE it raises the work of this parting, which isn't the easiest. They span 0.28 eV, or 58% of the largest."}, "notes_on_the_results": {"doubts": ["So its faces are metastable, and the value of a guest that disturbs them is unsure by up to about 1.1 eV."]}}, "structure": {"about": "The lowest form at the interface, relaxed in r²SCAN, in Å, from the guest outwards. The interface is normal to z.", "cell": [[7.585, 4.379, 0.0], [-7.585, 4.379, 0.0], [0.0, 0.0, 23.935]], "atoms": "Zn 0.00 0.00 0.00; N -1.27 -0.71 1.58; N 1.25 0.75 1.59; Cu 1.25 -2.16 -0.18; Cu 1.26 0.77 -2.05; Cu -2.54 0.08 0.02; Cu 1.20 2.24 0.02; Cu -1.35 -2.17 0.02; Cu 2.55 0.09 0.02; Cu -0.03 -1.44 -2.11; Cu -1.29 2.23 -0.18; Cu -1.27 0.76 -2.12; Ta 0.41 -0.71 2.86; N 1.25 -2.16 1.70; N -1.27 2.20 1.69; Cu 2.52 -1.40 -2.10; Cu -2.54 -1.40 -2.10; Ta 0.42 2.21 2.85; Ta -2.12 0.75 2.85; Cu -0.01 2.98 -2.10; Ta -2.11 -2.17 2.85; Ta 2.93 0.75 2.85; N 3.78 -0.71 1.58; N -1.28 -3.63 1.59; N -3.81 0.75 1.59; Cu 0.01 -4.30 0.03; Cu 3.72 -2.15 0.03; Cu -1.28 -3.62 -2.04; Cu -3.81 -2.15 -0.18; Cu 1.27 -3.64 -2.10; Cu -3.81 0.77 -2.04; Cu 1.25 -0.69 -4.15; Cu 3.80 0.75 -2.10; Cu -0.01 1.49 -4.15; Cu -1.28 -0.70 -4.17; N -1.28 -0.71 4.34; N 1.25 0.75 4.34; Ta 2.94 -2.17 2.85; Ta 0.41 -3.63 2.85; N -3.80 -2.17 1.70; N 1.25 -2.17 4.34; N -1.28 2.21 4.34; Cu -5.05 0.00 0.03; Cu -0.02 -2.90 -4.15; Cu 5.07 -0.01 0.03; Cu 2.52 1.49 -4.15; Cu -2.55 1.49 -4.15; Ta -4.65 -0.71 2.84; Cu 5.02 -1.43 -2.11; Cu 2.52 -2.89 -4.15; Cu -2.53 -2.89 -4.15; Cu 3.78 -0.69 -4.17; Cu -3.81 -0.69 -4.15; Cu -5.09 -1.43 -2.10; N 3.78 -0.71 4.33; N -1.28 -3.63 4.34; Ta 0.41 -0.71 5.76; N -3.80 0.75 4.34; N -3.80 -2.17 4.34; Ta 0.41 2.21 5.76; Ta -2.12 0.75 5.76; Ta 5.47 -0.71 2.84; Cu -0.01 0.03 -6.22; Ta 2.94 0.75 5.76; Ta -2.12 -2.17 5.76; N -6.33 -0.71 1.58; Cu 1.25 -2.16 -6.22; Cu -1.28 -2.16 -6.22; Cu 2.51 0.03 -6.22; Cu -2.54 0.03 -6.22; Cu 1.25 2.22 -6.22; Cu -1.28 2.22 -6.22; Ta 2.94 -2.17 5.76; Ta 0.41 -3.63 5.76; N -1.28 -0.71 7.18; N 1.25 0.75 7.18; Ta -4.65 -0.71 5.76; Cu 6.30 -0.69 -4.15; Cu 3.78 -2.16 -6.22; Cu -0.02 -4.35 -6.22; N 1.25 -2.17 7.17; Cu -3.80 -2.16 -6.22; N -1.28 2.21 7.17; Cu -6.33 -0.70 -4.17; N -6.33 -0.71 4.34; Ta 5.47 -0.71 5.76; Cu 5.04 0.03 -6.22; Cu -5.07 0.03 -6.22; N 3.78 -0.71 7.18; N -1.28 -3.63 7.18; N -3.80 0.75 7.18; Cu 1.25 0.76 -8.27; N -3.81 -2.17 7.17; Cu -0.02 -1.43 -8.29; Cu -1.28 0.75 -8.29; Ta 0.41 -0.71 8.66; Cu 2.52 -1.43 -8.29; Cu -2.54 -1.43 -8.29; Cu -0.01 2.95 -8.29; Ta 0.41 2.21 8.66; Ta -2.12 0.75 8.66; Cu -1.28 -3.62 -8.26; Cu -3.81 0.76 -8.26; Cu 1.25 -3.63 -8.28; Cu 3.77 0.75 -8.28; Ta 2.93 0.75 8.66; Ta -2.12 -2.17 8.66; Ta 2.94 -2.17 8.66; Ta 0.41 -3.63 8.66; N -6.33 -0.71 7.17; Cu 5.04 -1.43 -8.28; Cu -5.07 -1.43 -8.28; Ta -4.65 -0.70 8.66; N -1.28 -0.71 9.92; N 1.25 0.75 9.93; N 1.25 -2.17 9.81; N -1.28 2.21 9.81; Ta 5.46 -0.70 8.66; Cu 1.26 -0.69 -10.33; Cu -0.01 1.46 -10.33; Cu -1.28 -0.71 -10.39; N 3.78 -0.71 9.92; N -1.28 -3.63 9.93; N -3.81 0.75 9.93; Cu -0.04 -2.89 -10.33; Cu 2.49 1.49 -10.33; N -3.81 -2.17 9.81; Cu -2.56 1.49 -10.33; Cu 2.52 -2.92 -10.33; Cu -3.79 -0.69 -10.33; Cu 3.78 -0.71 -10.39; Cu 0.01 -0.03 11.48; Cu 5.05 1.46 -10.33; Cu -2.51 0.07 11.48; Cu 1.20 2.21 11.48; Cu -1.33 -2.17 11.48; Cu 2.54 0.07 11.48; N -6.33 -0.71 9.92; Cu 1.25 -2.17 11.69; Cu -1.28 2.21 11.69; Cu 6.32 -0.69 -10.33; Cu -6.34 -0.71 -10.39; Cu 3.72 -2.17 11.48; Cu 0.02 -4.31 11.48; Cu -3.81 -2.17 11.69; Cu -5.04 -0.03 11.48; Cu 5.07 -0.03 11.48"}, "run_times": ["relaxations with the learned potential PET-MAD, which propose the guest's sites, 3 runs (108 to 147 atoms): 103 to 191 s each on 16 vCPUs (AMD EPYC, Intel Xeon).", "r²SCAN relaxation, 10 runs (108 to 147 atoms): 95 to 3,177 s each on 8 vCPUs (AMD EPYC, Intel Xeon).", "r²SCAN single point, with a search for lower electronic states, in the DFT code, 3 runs (108 to 147 atoms): 36 to 69 s each on one H200.", "PBEsol stresses of the perfect crystal, for its lattice, in the DFT code (1 atoms): 4 s on 16 vCPUs (AMD EPYC).", "PBEsol single point, with a search for lower electronic states, in the DFT code, 4 runs (108 to 147 atoms): 22 to 58 s each on one H200.", "RPBE stresses of the perfect crystal, for its lattice, in the DFT code (1 atoms): 5 s on 16 vCPUs (AMD EPYC).", "RPBE single point, with a search for lower electronic states, in the DFT code, 3 runs (108 to 147 atoms): 23 to 98 s each on one H200.", "RPBE single point, with a search for lower electronic states, in the DFT code (108 atoms): 30 s on one H100.", "r²SCAN single point, with a search for lower electronic states, in the DFT code, 5 runs (147 atoms): 1,196 to 2,978 s each on 16 vCPUs (AMD EPYC, AMD EPYC 9755, Intel Xeon).", "PBEsol single point, with a search for lower electronic states, in the DFT code, 2 runs (147 atoms): 1,012 to 1,336 s each on 16 vCPUs (AMD EPYC, Intel Xeon).", "RPBE single point, with a search for lower electronic states, in the DFT code, 2 runs (147 atoms): 1,176 to 2,161 s each on 16 vCPUs (Intel Xeon).", "r²SCAN relaxation, in which at least one calculation stopped for want of memory: 234 s on 8 vCPUs (AMD EPYC).", "r²SCAN relaxation (147 atoms): 21 s on one H200.", "r²SCAN relaxation, 4 runs (147 to 148 atoms): 598 to 1,357 s each on 16 vCPUs (AMD EPYC, Intel Xeon).", "r²SCAN single point, with a search for lower electronic states, in the DFT code (147 atoms): 184 s on one H100.", "r²SCAN single point, with a search for lower electronic states, in the DFT code, in which at least one calculation stopped for want of memory (148 atoms): 5,776 s on 16 vCPUs (AMD EPYC).", "r²SCAN single point, with a search for lower electronic states, in the DFT code (148 atoms): 12,622 s on 32 vCPUs (Intel Xeon).", "PBEsol single point, with a search for lower electronic states, in the DFT code (148 atoms): 2,231 s on 32 vCPUs (Intel Xeon).", "RPBE single point, with a search for lower electronic states, in the DFT code (148 atoms): 1,961 s on 32 vCPUs (Intel Xeon)."]}